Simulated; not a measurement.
{"formula": "La2Sn5Ge", "space_group": "I4mm", "property": "Bader charges", "method": {"name": "r²SCAN, with Bader's analysis of the density", "program": "our DFT code", "known_error": "In our tests on over 100 crystals, our DFT code's and VASP's mean charges of an element differed by 0.01 e in the median, and by about 0.3 e at most, in perchlorates, where our DFT code's match a calculation with all the electrons."}, "notes": ["Sites are numbered by element in the order of the structure's list, and are given only where an element's atoms differ by 0.05 e or more.", "A Bader charge is not an oxidation state: in a salt it's usually smaller, and in an alloy it also counts how the atoms share the space.", "Our own script averages the atoms' charges, and gives any maximum of the density on a bond between two like atoms of a non-metal or metalloid to those atoms.", "Electrons between the atoms, as in an electride, count as an atom's unless the density has a maximum there.", "The values leave out spin–orbit coupling.", "The remaining notes are on the crystal's structure and ground state.", "r²SCAN puts grey tin, the reference for Sn, about 0.1 eV per atom too far below white tin, the metal (against the real difference in Mehl et al., arXiv:2010.07168). So a metal's formation energy can be about 0.1 eV too high for each Sn atom, as our fit to measured intermetallics also finds, with a wide scatter. That changes its energy above the hull only where elemental Sn is a competing phase."], "structure": {"cell": {"a": 6.66, "c": 9.773}, "sites": [["La", "4b", 0, 0.5, 0], ["Sn", "2a", 0, 0, -0.0026], ["Sn", "8c", 0.2409, 0.2409, 0.7502], ["Ge", "2a", 0, 0, 0.5441]], "relaxed_in": "r²SCAN", "starting_structure": "a calculated one from the Alexandria database"}, "values": {"mean_charges_e": {"La": 1.37, "Sn": -0.41, "Ge": -0.67}, "charges_of_unlike_sites_e": {"Sn1": -0.47, "Sn2": -0.4}, "mean_basin_volumes_Å3": {"La": 23.0, "Sn": 28.8, "Ge": 26.6}}, "ground_state": {"method": "r²SCAN", "program": "our DFT code", "energy_above_hull_meV_per_atom": 39, "magnetic_order": "none"}, "run_times": {"this_property": ["Our DFT code, r²SCAN single point with Bader charges (8 atoms, 432 k-points): 35 s on 4 vCPUs (AMD EPYC)."]}}